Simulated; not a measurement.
{"material": "Ni₃Sn₂ with Cu on 1 of 12 Ni sites and In on 4 of 8 Sn sites", "family": "alloyed compounds of solder joints and wire bonds", "design": {"compound": "Ni3Sn2", "pad_additive": "Cu", "pad_percent": 10, "solder_additive": "In", "solder_percent": 50}, "formula": "Ni11CuSn4In4", "started_from": "a structure of the plain compound from a list of calculated crystals, which a learned potential may have relaxed", "space_group_of_that_start": "Pnma", "method": "r²SCAN, at 0 K, with the cell and atoms relaxed and without spin–orbit coupling", "check_against_measurements": {"summary": "For plain compounds the change of volume passed its check against diffraction, where differences between two missed by 1.6 percentage points (root mean square, 106 crystals), or 2.1 for those of Fe and Co (19). So did an additive's effect on it in alloys without Fe or Co, missing by 0.8 in 10 series. The heat was compared with calorimetry on 52 crystals, and on 11 additions, whose effects it missed by 3.7 kJ for each mole of atoms, against a bar of 2.5, and the energy above rivals is unchecked.", "properties": {"change of volume": {"bar": "missed, with an error in an additive's effect of 1.01 percentage points in alloys with Fe or Co, the only ones that missed, against a bar of 1 and 1.7 for predicting no change", "least_change_taken_as_resolved": "2.2 percentage points"}, "heat of reaction": {"bar": "missed, with an error in a change of 11 kJ for each mole of atoms, against a bar of 8 and 27 for predicting no change", "least_change_taken_as_resolved": "11.1 kJ/mol of atoms"}}}, "warnings": "The compound is in the lowest of the ordered structures that were tried, which isn't always the one that is known, and it may form only when hot or under pressure. Most measured compounds of Cu, Ni, Fe and Co give out more heat than is calculated, so a positive heat needn't mean that one doesn't form. The rivals are the elements and a list of binary compounds, calculated in the same way, with no solid solutions or ternary compounds. Phonons aren't tested.", "volume_change_on_forming_from_the_solid_elements_percent": -12.62, "heat_of_formation_kJ_per_mole_of_atoms": -20.33, "energy_above_its_rivals_kJ_per_mole_of_atoms": 1.08, "rivals_lowest_mixture_by_shares_of_the_atoms": {"Ni": 0.05, "Cu": 0.05, "Ni3Sn2": 0.5, "NiIn": 0.4}, "largest_move_of_an_atom_on_relaxing_angstrom": 0.1, "largest_strain_of_the_cells_shape_percent": 1.1, "passes_the_test_of_stability": true, "test_of_stability": "On relaxing, no atom moves by over 0.6 Å and the cell's shape strains by at most 12%. The crystal also lies at most 5 kJ for each mole of atoms above its rivals, or, if the compound without additives already lies above its own rivals, at most 5 kJ more than that.", "volume_cubic_angstrom_per_atom": 14.962, "density_g_per_cm3": 9.119, "structure_before_relaxing": {"cell_angstrom": [[5.1713, 0.0, 0.0], [0.0, 7.1065, 0.0], [0.0, 0.0, 8.1271]], "symbols": ["Ni", "Ni", "Cu", "Ni", "Ni", "Ni", "Ni", "Ni", "Ni", "Ni", "Ni", "Ni", "In", "Sn", "Sn", "Sn", "Sn", "In", "In", "In"], "fractional_positions": [[0.25, 0.59195, 0.12693], [0.75, 0.40805, 0.87307], [0.0042, 0.26385, 0.12473], [0.5042, 0.73615, 0.87527], [0.9958, 0.23615, 0.62473], [0.5042, 0.23615, 0.62473], [0.9958, 0.73615, 0.87527], [0.4958, 0.26385, 0.12473], [0.0042, 0.76385, 0.37527], [0.25, 0.09195, 0.37307], [0.4958, 0.76385, 0.37527], [0.75, 0.90805, 0.62693], [0.25, 0.93929, 0.09657], [0.25, 0.40361, 0.8592], [0.75, 0.59639, 0.1408], [0.75, 0.09639, 0.3592], [0.25, 0.90361, 0.6408], [0.25, 0.43929, 0.40343], [0.75, 0.06071, 0.90343], [0.75, 0.56071, 0.59657]]}, "structure_after_relaxing": {"cell_angstrom": [[5.1234, -0.0008, -0.0138], [-0.0011, 7.1774, -0.0021], [-0.0215, -0.0024, 8.1375]], "symbols": ["Ni", "Ni", "Cu", "Ni", "Ni", "Ni", "Ni", "Ni", "Ni", "Ni", "Ni", "Ni", "In", "Sn", "Sn", "Sn", "Sn", "In", "In", "In"], "fractional_positions": [[0.24379, 0.58984, 0.12108], [0.75674, 0.40643, 0.87993], [0.00685, 0.27071, 0.12907], [0.50514, 0.73023, 0.87207], [0.99663, 0.23, 0.62697], [0.50584, 0.23005, 0.62679], [0.9955, 0.73313, 0.87312], [0.49857, 0.26844, 0.12638], [0.00298, 0.76846, 0.37338], [0.24364, 0.09552, 0.37704], [0.49223, 0.76908, 0.37403], [0.74946, 0.9027, 0.62249], [0.25695, 0.93794, 0.0977], [0.25645, 0.40358, 0.85306], [0.74372, 0.60905, 0.14045], [0.74346, 0.09772, 0.36183], [0.24927, 0.89948, 0.64165], [0.25474, 0.44439, 0.40641], [0.7445, 0.05749, 0.90018], [0.75354, 0.55575, 0.59635]]}, "additives_sites": "One ordered arrangement, the lowest that the learned potential PET-MAD found on relaxing candidates. It also gave the starting volume.", "run_times": ["search of arrangements with the learned potential PET-MAD (20 atoms): 57 s on 16 vCPUs (Intel Xeon).", "r²SCAN relaxation of the cell, 2 runs (20 atoms): 2,505 to 2,700 s each on 16 vCPUs (Intel Xeon).", "r²SCAN bands in the DFT code (20 atoms): 350 s on 16 vCPUs (Intel Xeon)."]}